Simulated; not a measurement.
{"formula": "ZrTe2", "space_group": "P6_3mc", "property": "one free layer's structure and bands, and the energy to peel it off the crystal", "method": {"name": "r²SCAN+rVV10", "program": "dft", "known_error": "In our tests its exfoliation energies lay within the wide scatter of measurements for three crystals and 35% under the one measurement for a fourth, and of gapless layers only graphene has been compared, whose work function it put 0.3 eV too low."}, "notes": ["The layer's values leave out spin–orbit coupling.", "The shortest contact between the crystal's layers is Te–Te.", "The layer was relaxed with about 14 Å of vacuum between its images, keeping its symmetry, and wasn't tested for distortions or unstable vibrations. Its cell is converged to about 0.3% by its stress, with any steps made between relaxations in fixed cells.", "The space group and the ground state are the bulk crystal's, as are the sizes of the errors in the later notes, though their warnings about the method hold for the layer too."], "caution": "Some of these results are doubtful; see the notes after them.", "structure": {"free_layer": {"layer_group_in_its_standard_setting": "p-3m1", "cell": {"a": 3.999, "b": 3.999, "gamma": 120.0}, "columns": ["element", "x", "y", "height_Å"], "atoms": [["Zr", 0.0, 0.0, 0.0], ["Te", 0.3333, 0.6667, -1.765], ["Te", 0.6667, 0.3333, 1.765]], "relaxed_in": "r²SCAN+rVV10"}, "bulk_crystal": {"cell": {"a": 3.991, "c": 13.755}, "sites": [["Zr", "2b", "1/3", "2/3", 0], ["Te", "2a", 0, 0, 0.1291], ["Te", "2b", "1/3", "2/3", 0.3717]], "relaxed_in": "r²SCAN+rVV10", "starting_structure": "a calculated one from the Open Quantum Materials Database"}}, "values": {"exfoliation_energy_meV_per_Å2": 19.1, "exfoliation_energy_meV_per_atom": 88, "layer_band_gap_eV": 0.0, "layer_band_overlap_eV": 0.18, "layer_work_function_eV": 4.97, "layer_magnetic_order": "none", "layer_thickness_between_outermost_nuclei_Å": 3.53, "layer_strain_when_freed_percent": 0.2, "layer_spacing_in_the_crystal_Å": 6.88, "shortest_contact_between_layers_Å": 4.05}, "ground_state": {"method": "r²SCAN+rVV10", "program": "dft", "energy_above_hull_meV_per_atom": 9, "magnetic_order": "none"}, "notes_on_the_results": {"notes": ["The layer's bands overlap only slightly, and the method makes gaps too narrow, so the real layer may have one.", "The remaining notes are on the crystal's structure and ground state.", "The crystal's relaxation began in space group Cmc2_1 with 6 atoms in the primitive cell, and ended within 0.03 Å of the higher symmetry of space group P6_3mc.", "The crystal lies 9 meV per atom above another structure of this formula, one from the Materials Project in space group P-3m1.", "Spin–orbit coupling takes the ground state's density of states at the Fermi level from 0.21 to 0.29 per eV per atom."]}, "run_times": {"this_property": ["r²SCAN+rVV10 single point, 2 runs (6 atoms, 980 k-points): 16 to 45 s each on 16 vCPUs (AMD EPYC).", "r²SCAN+rVV10 single point, 4 runs (3 atoms, 196 k-points, cell with vacuum): from 13 s to 44 s (spin-polarised) on 4 vCPUs (AMD EPYC), summing to 1.9 min.", "r²SCAN+rVV10 relaxation in a fixed cell, 3 runs (3 atoms, 196 k-points, cell with vacuum, 4 steps): 12 to 13 s each on 4 vCPUs (AMD EPYC), summing to 38 s.", "r²SCAN+rVV10 single point with band energies, 2 runs (3 atoms, 196 k-points, cell with vacuum): 14 s (bands at 18 k-points) and 30 s (bands at 115 k-points) on 4 vCPUs (AMD EPYC).", "r²SCAN+rVV10 single point with band energies (3 atoms, 196 k-points, bands at 338 k-points, cell with vacuum): 9 s on 16 vCPUs (AMD EPYC).", "Together these used 32 vCPU-minutes."]}}